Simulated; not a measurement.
{"formula": "Y3Au2Al4", "space_group": "C2/m", "property": "electric field gradients and quadrupole couplings", "method": {"name": "r²SCAN", "program": "dft", "known_error": "These runs use's own PAW data, which differ from the ground state's."}, "notes": ["The gradients are for atoms at rest. Vzz is the tensor's principal value of largest size. A coupling is the size of eQVzz/h, for the isotope's tabulated quadrupole moment Q (Stone, IAEA, INDC(NDS)-0833, 2021). A site's number counts its element's sites in the structure's order.", "Spin–orbit coupling is left out, which can move the gradients at and beside Au. In our tests it moved some heavy elements' by next to nothing, and Bi's in Bi₂Se₃ by over half."], "caution": "Some of these results are doubtful; see the notes after them.", "values": {"sites": {"Y1": {"Vzz_1e21_V_per_m2": 3.75, "asymmetry": 0.85}, "Y2": {"Vzz_1e21_V_per_m2": -4.05, "asymmetry": 0.28}, "Au": {"Vzz_1e21_V_per_m2": 34.8, "asymmetry": 0.28, "Vzz_axis": "at 88° to its shortest bond (to Al)", "isotope": "197Au", "quadrupole_coupling_size_MHz": 461, "highest_NQR_line_MHz": 233}, "Al1": {"Vzz_1e21_V_per_m2": 2.43, "asymmetry": 0.13, "isotope": "27Al", "quadrupole_coupling_size_MHz": 8.61, "highest_NQR_line_MHz": 2.58}, "Al2": {"Vzz_1e21_V_per_m2": 2.58, "asymmetry": 0.48, "isotope": "27Al", "quadrupole_coupling_size_MHz": 9.15, "highest_NQR_line_MHz": 2.63}}}, "structure": {"cell": {"a": 10.702, "b": 4.514, "c": 8.556, "beta": 112.43}, "sites": [["Y", "2a", 0, 0, 0], ["Y", "4i", 0.3248, 0, 0.3464], ["Au", "4i", 0.4013, 0, 0.7299], ["Al", "4i", 0.026, 0, 0.3612], ["Al", "4i", 0.2649, 0, 0.9257]], "relaxed_in": "r²SCAN", "starting_structure": "a calculated one from the Alexandria database"}, "ground_state": {"method": "r²SCAN", "program": "dft", "energy_above_hull_meV_per_atom": 35, "magnetic_order": "none"}, "notes_on_the_results": {"notes": ["By Löwdin's projections in the DFT code, Au's d orbitals hold 9.55 electrons, and dxy + dx²−y² − (dxz + dyz)/2 − dz² is −0.07, with z along the axis of Vzz. These counts move charge from anions to cations, so they compare only between sites with like neighbours, and to about 0.03 electron. A positive imbalance makes Vzz more positive, but uneven p orbitals, which aren't counted, often outweigh it.", "The gradient at Au is less sure than the known error says. Those of linear gold(I) were 11 to 38% too small, and those of square-planar gold(III) up to 1.9 mm/s off, most of all where the measured one is near zero.", "At Y1, Y2, Al1 and Al2, a coarser mesh of k-points may change the gradient by up to a quarter, or by 0.04 × 10²¹ V/m² where it is small.", "Where the asymmetry is near 1, Vzz's sign and axis say little."]}, "run_times": {"this_property": ["r²SCAN single point with electric field gradients (9 atoms, 2,268 k-points): 67 s on 16 vCPUs (Intel Xeon).", "r²SCAN single point with electric field gradients on a coarser k-mesh as a check (9 atoms, 980 k-points): 1.7 min on 4 vCPUs (Intel Xeon).", "r²SCAN single point (9 atoms, 480 k-points): 10 s on 16 vCPUs (AMD EPYC).", "Together these used 27 vCPU-minutes."]}}